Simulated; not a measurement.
{"formula": "ScMn4P2", "space_group": "P4_2/mnm", "property": "orbital make-up of the electronic states", "method": {"name": "r²SCAN, with Löwdin's projections of the states", "program": "our DFT code", "known_error": "In our tests on 61 crystals, our DFT code and VASP agreed within 0.05 eV on a centre and 1 point on a share nine times in ten, but another choice of orbitals often changes a share by 10 to 60% of itself, and typically moves a centre by 0.1 eV, or by 0.3 for an early metal's d and 0.7 for a metal's p."}, "notes": ["Our DFT code projects the states on free atoms' orbitals, made orthogonal by Löwdin's method, and our own script averages over energy, so counts and shares are approximate.", "A shell's centre is the mean energy of the middle 80% of its filled states, over all its element's atoms, and its marks are the means around their 10% and 90% points. Its count includes its share of the bonds, so a formally empty shell has one too.", "Energies are from the Fermi level, and states are counted down to −12 eV, or −17 for Sc 3d and P 3p. A shell may have gaps between its marks, so its centre is a mean and needn't be a level. Weight in a distant band can pull a mark far out, and the centre too.", "Densities of states are of both spins, and are converged to about 5%, except beside narrow peaks and in dips. Those at the Fermi level are averaged over about 0.1 eV, so beside a steep edge they take in its tail.", "The rest of the states lies in shells that aren't named, such as most elements' outer s, or in no orbital, as between the atoms. Most metals' empty p shells aren't projected on, so their neighbours' counts and shares take in part of that weight.", "The d shell of Sc is wide enough to take in part of the neighbours' states, so its weight in the filled states and at the Fermi level can be too high.", "The remaining notes are on the crystal's structure and ground state.", "r²SCAN can give a metal moments that are too large, or that the real one lacks, and can choose the wrong order."], "values": {"filled_shells": {"Sc 3d": {"electrons_per_atom": 2.0, "centre_eV": -2.52, "lower_mark_eV": -7.4, "upper_mark_eV": -0.5}, "Mn 3d": {"electrons_per_atom": 5.8, "centre_eV": -2.76, "lower_mark_eV": -5.1, "upper_mark_eV": -0.8}, "P 3p": {"electrons_per_atom": 4.0, "centre_eV": -5.01, "lower_mark_eV": -6.8, "upper_mark_eV": -2.0}}, "states_at_the_fermi_level_per_eV_per_atom": 0.52, "mean_states_per_eV_per_atom_in_ranges_from_the_fermi_level": {"−1.5 to 0 eV": 0.61, "−0.3 to 0 eV": 0.46, "0 to 0.3 eV": 0.64, "0 to 1.5 eV": 0.88}, "shares_at_the_fermi_level_percent": {"Mn 3d": 72, "Sc 3d": 14, "P 3p": 5, "the rest": 9}, "states_at_the_fermi_level_per_eV_per_atom_of_its_element": {"Sc 3d": 0.51, "Mn 3d": 0.66, "P 3p": 0.088}}, "structure": {"cell": {"a": 7.141, "c": 3.716}, "sites": [["Sc", "2a", 0, 0, 0], ["Mn", "8i", 0.1577, 0.5899, 0], ["P", "4f", 0.2938, 0.2938, 0]], "relaxed_in": "r²SCAN", "starting_structure": "a calculated one, made by putting other elements into a structure from the Materials Project or the Crystallography Open Database and relaxing it with the learned potential PET-OMat"}, "ground_state": {"method": "r²SCAN", "program": "our DFT code", "energy_above_hull_meV_per_atom": 40, "magnetic_order": "antiferromagnetic"}, "notes_on_the_results": {"notes": ["Within 1.5 eV of the Fermi level the density of states, per eV and atom and averaged over about 0.1 eV, is highest (1.26) at +1.45 eV. Within 1.5 eV of the Fermi level it is lowest (0.36) at −0.30 eV."]}, "run_times": {"this_property": ["Our DFT code, r²SCAN single point with density of states (14 atoms, 250 k-points, 1,458-point k-mesh for the density of states, spin-polarised): 90 s on 16 vCPUs (AMD EPYC)."]}}